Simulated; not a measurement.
{"formula": "CaCuSn", "space_group": "P-6m2", "property": "plasma frequency and Fermi velocity", "method": {"name": "r²SCAN", "program": "The DFT code and BoltzTraP2 26.3.1", "known_error": "In our tests on 28 metals, its plasma frequencies missed the measured ones by 13% in the median and were mostly too high, most of all in the magnets Fe and FeSn, at 1.7 and 2.6 times the measured."}, "notes": ["BoltzTraP2 interpolated the bands from 240 irreducible k-points. The sums over the Fermi surface are at 300 K, without spin–orbit coupling. The plasma frequency is Drude's, unscreened. All electrons are taken to have one mean free path λ, which isn't calculated. Correlations that make electrons heavier are left out."], "caution": "The crystal's structure or ground state is in some doubt; see the notes after the results.", "structure": {"cell": {"a": 4.578, "c": 3.745}, "sites": [["Ca", "1a", 0, 0, 0], ["Cu", "1d", "1/3", "2/3", 0.5], ["Sn", "1f", "2/3", "1/3", 0.5]], "relaxed_in": "r²SCAN", "starting_structure": "a calculated one from the Alexandria database"}, "values": {"plasma_frequency_eV": 4.89, "rms_fermi_velocity_1e5_m_per_s": 9.19, "resistivity_times_mean_free_path_1e-16_ohm_m2": 19.9, "lowest_plasma_frequency_eV": 3.59, "highest_plasma_frequency_eV": 6.78, "resistivity_times_mean_free_path_along_best_axis_1e-16_ohm_m2": 11.1, "resistivity_times_mean_free_path_along_worst_axis_1e-16_ohm_m2": 33.1}, "ground_state": {"method": "r²SCAN", "program": "dft", "energy_above_hull_meV_per_atom": 29, "magnetic_order": "none"}, "notes_on_the_results": {"notes": ["The plasma frequency is 3.59 eV in the ab plane and 6.78 along c, with a root mean square of 4.89. On their own k-mesh, these sums have 0.25 states per eV and atom at the Fermi level.", "The resistivity times λ is 33.1 × 10⁻¹⁶ Ω m² in the ab plane and 11.1 along c, with a harmonic mean of 19.9.", "The remaining notes are on the crystal's structure and ground state.", "Another structure of this formula, one from the Materials Project in space group Imm2, lies 25 meV per atom below the crystal."]}, "run_times": {"this_property": ["r²SCAN single point with band energies, 3 runs (3 atoms, 891 k-points): from 20 s (bands at 98 k-points) to 47 s (bands at 320 k-points) on 4 vCPUs (Intel Xeon), summing to 97 s.", "BoltzTraP2, band interpolation and Boltzmann transport, 2 runs (3 atoms, 4 bands): 7 s (98 irreducible k-points) and 11 s (240 irreducible k-points) on 4 vCPUs (AMD EPYC).", "Together these used 7.7 vCPU-minutes."]}}